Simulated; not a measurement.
{"formula": "Mo4Rh2Ir3", "space_group": "C2/m", "property": "orbital make-up of the electronic states", "method": {"name": "r²SCAN, with Löwdin's projections of the states", "program": "our DFT code", "known_error": "In our tests on 61 crystals, our DFT code and VASP agreed within 0.05 eV on a centre and 1 point on a share nine times in ten, but another choice of orbitals often changes a share by 10 to 60% of itself, and typically moves a centre by 0.1 eV, or by 0.3 for an early metal's d and 0.7 for a metal's p."}, "notes": ["Our DFT code projects the states on free atoms' orbitals, made orthogonal by Löwdin's method, and our own script averages over energy, so counts and shares are approximate.", "A shell's centre is the mean energy of the middle 80% of its filled states, over all its element's atoms, and its marks are the means around their 10% and 90% points. Its count includes its share of the bonds, so a formally empty shell has one too.", "Energies are from the Fermi level, and states are counted down to −12 eV, or −17 for Mo 4d. A shell may have gaps between its marks, so its centre is a mean and needn't be a level. Weight in a distant band can pull a mark far out, and the centre too.", "Densities of states are of both spins, and are converged to about 5%, except beside narrow peaks and in dips. Those at the Fermi level are averaged over about 0.1 eV, so beside a steep edge they take in its tail.", "The rest of the states lies in shells that aren't named, such as most elements' outer s, or in no orbital, as between the atoms. Most metals' empty p shells aren't projected on, so their neighbours' counts and shares take in part of that weight.", "These states are calculated without spin–orbit coupling, which would split Ir 5d."], "values": {"filled_shells": {"Mo 4d": {"electrons_per_atom": 5.1, "centre_eV": -3.02, "lower_mark_eV": -5.8, "upper_mark_eV": -0.7}, "Rh 4d": {"electrons_per_atom": 8.2, "centre_eV": -3.27, "lower_mark_eV": -5.6, "upper_mark_eV": -1.1}, "Ir 5d": {"electrons_per_atom": 7.8, "centre_eV": -3.6, "lower_mark_eV": -5.8, "upper_mark_eV": -1.1}}, "states_at_the_fermi_level_per_eV_per_atom": 0.75, "mean_states_per_eV_per_atom_in_ranges_from_the_fermi_level": {"−1.5 to 0 eV": 0.92, "−0.3 to 0 eV": 0.71, "0 to 0.3 eV": 0.82, "0 to 1.5 eV": 0.83}, "shares_at_the_fermi_level_percent": {"Mo 4d": 51, "Ir 5d": 24, "Rh 4d": 17, "the rest": 9}, "states_at_the_fermi_level_per_eV_per_atom_of_its_element": {"Mo 4d": 0.86, "Rh 4d": 0.56, "Ir 5d": 0.53}}, "structure": {"cell": {"a": 8.727, "b": 3.88, "c": 8.204, "beta": 108.69}, "sites": [["Mo", "4i", 0.0098, 0, 0.336], ["Mo", "4i", 0.3308, 0, 0.107], ["Rh", "4i", 0.3347, 0, 0.78], ["Ir", "2a", 0, 0, 0], ["Ir", "4i", 0.3341, 0, 0.4416]], "relaxed_in": "r²SCAN", "starting_structure": "a calculated one from the Alexandria database"}, "ground_state": {"method": "r²SCAN", "program": "our DFT code", "energy_above_hull_meV_per_atom": 85, "magnetic_order": "none"}, "notes_on_the_results": {"notes": ["Within 1.5 eV of the Fermi level the density of states, per eV and atom and averaged over about 0.1 eV, is highest (1.24) at −1.35 eV. Within 1.5 eV of the Fermi level it is lowest (0.68) at +0.55 eV."]}, "run_times": {"this_property": ["Our DFT code, r²SCAN single point with density of states (9 atoms, 11×11×11 k-mesh, 19×19×19 k-mesh for the density of states): 97 s on 16 vCPUs (AMD EPYC)."]}}